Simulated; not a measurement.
{"formula": "HfZrCu2", "space_group": "P4/mmm", "property": "magnetic ground state among collinear orders", "method": {"name": "r²SCAN", "program": "dft", "known_error": "On metals with no moment on V to Ni or in an f shell in our tests, it told rightly whether a magnet has a net moment or is an antiferromagnet in 4 of 7, gave moments to 7 of 18 that have no magnetic order, and made weak magnets' moments several times too large. Its competing phases and elements may have used any of our builds. Put on one zero, their energies agreed within 0.13 meV per atom in nine of ten, but about one magnetic run in fifty ended in another state."}, "notes": ["The moments are spins alone, and a site's is that within a sphere whose radius is about 0.4 of its atom's shortest bond.", "The values with spin–orbit coupling rest on a further run, with no atom moved and the spins started along c. All the others leave it out.", "The polarisation is averaged over about 0.1 eV.", "r²SCAN can give a metal moments that are too large, or that the real one lacks, and can choose the wrong order."], "caution": "Some of these results are doubtful; see the notes after them.", "structure": {"cell": {"a": 3.235, "c": 6.528}, "sites": [["Hf", "1a", 0, 0, 0], ["Zr", "1b", 0, 0, 0.5], ["Cu", "2h", 0.5, 0.5, 0.2305]], "relaxed_in": "r²SCAN", "starting_structure": "a calculated one from the Alexandria database"}, "values": {"magnetic_order": "ferromagnetic", "kind_of_order_is_decided_in_this_method": true, "net_moment_μB_per_formula_unit": 1.48, "magnetisation_T": 0.25, "site_moments_μB": {"Hf": 0.22, "Zr": 0.53, "Cu": 0.09}, "spin_polarisation_at_fermi_level_percent": 27, "with_spin_orbit": {"sizes_of_spin_moments_μB": {"Hf": 0.22, "Zr": 0.53}, "net_spin_moment_μB_per_formula_unit": 1.49}, "without_it_on_the_same_k_points": {"sizes_of_spin_moments_μB": {"Hf": 0.23, "Zr": 0.53}, "net_spin_moment_μB_per_formula_unit": 1.5}, "list_of_orders": [{"order": "parallel spins", "energy_meV_per_magnetic_atom": 0}, {"order": "spins opposed in none of the Zr–Zr pairs at 3.23 Å and all at 6.54 Å (0.1 μB on Hf)", "energy_meV_per_magnetic_atom": 13.9}, {"order": "spins opposed in 1/4 of the Hf–Hf pairs at 3.23 Å, 1/4 of the Zr–Zr pairs at 3.23 Å, none of the Hf–Hf pairs at 6.54 Å and none of the Zr–Zr pairs at 6.54 Å", "energy_meV_per_magnetic_atom": 29}]}, "ground_state": {"method": "r²SCAN", "program": "dft", "energy_above_hull_meV_per_atom": 54}, "notes_on_the_results": {"notes": ["By their coarse meshes of k-points, the list's energies can be several meV off.", "This is the lowest state found from 13 collinear starts. The list's distances and energies, per Zr, are from rougher runs with fewer k-points, on the structure relaxed from parallel spins. With the two compared states relaxed and with the full k-points, the best other state lies 12.6 meV per Zr higher. The list leaves out further states, from +75 up."]}}